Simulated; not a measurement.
{"formula": "PbHgBr2", "space_group": "R-3m", "property": "relaxed structure and formation energy", "method": {"name": "r²SCAN+rVV10", "program": "dft"}, "notes": ["A learned potential took the relaxation's first steps, and DFT finished it. No distortion of lower symmetry was looked for, except any that an order of spins or orbitals brings, so the crystal may be unstable against one.", "The values with spin–orbit coupling rest on a further run, with no atom moved. All the others leave it out. In our tests on four compounds of Pb, formation energies lay 0.12 eV per atom below measured enthalpies on average without the coupling, and 0.03 below with it.", "The hull is built from a list of measured and predicted phases of these elements, in the same method. Most of those were relaxed by a learned potential and then loosely by DFT, which in a few left the potential's cell as it was.", "Without spin–orbit coupling, which lowers free atoms of Tl, Pb, Bi and Po, the cohesive energy is too high.", "The formation energy is relative to fcc Pb, solid Hg and solid Br₂.", "Our list of phases has no other structure of this formula, so none was compared.", "Without spin–orbit coupling, the gap in r²SCAN+rVV10 of a compound of Pb, Bi or Po can be far wider than the real one, as it is in PbTe and Bi₂Te₃.", "With spin–orbit coupling a gap in r²SCAN+rVV10 is usually too narrow, so it needn't be nearer the real one than the gap without."], "values": {"formation_energy_eV_per_atom": -0.66, "energy_above_hull_meV_per_atom": 132, "cohesive_energy_eV_per_atom": 2.36, "band_gap_eV": 1.93, "gap_is_direct": false, "least_direct_gap_eV": 2.28, "density_g_per_cm3": 6.43, "volume_Å3_per_atom": 36.65, "magnetic_order": "none", "formation_energy_with_spin_orbit_eV_per_atom": -0.568, "band_gap_with_spin_orbit_eV": 1.48, "least_direct_gap_with_spin_orbit_eV": 1.81, "dimensions_of_bonding": 3, "is_polar": false, "nearest_neighbours_Å": {"Pb–Br": 3.03, "Hg–Br": 3.76}, "neighbours": {"Pb": "6 Br at 3.03 Å [PbBr₆ octahedron]", "Hg": "6 Br at 3.76 Å", "Br": "3 Pb at 3.03 Å and 3 Hg at 3.76 Å"}, "lowest_mixture_of_other_formulas": [{"formula": "PbBr2", "space_group": "Pnma", "share_of_atoms": 0.75, "formation_energy_eV_per_atom": -1.055, "structure_is_from": "the Materials Project"}, {"formula": "Hg", "share_of_atoms": 0.25}], "energy_above_that_mixture_meV_per_atom": 132}, "structure": {"cell": {"a": 4.321, "c": 27.202}, "sites": [["Pb", "3a", 0, 0, 0], ["Hg", "3b", 0, 0, 0.5], ["Br", "6c", 0, 0, 0.27]], "relaxed_in": "r²SCAN+rVV10", "before_relaxation": {"source": "a calculated one from the Alexandria database", "space_group": "R-3m", "cell": {"a": 4.452, "c": 29.728}, "sites": [["Pb", "3a", 0, 0, 0], ["Hg", "3b", 0, 0, 0.5], ["Br", "6c", 0, 0, 0.2767]]}}, "notes_on_the_results": {"notes": ["Through its 6 Br, Pb shares edges with 6 Pb and 6 Hg, and corners with 6 Hg. Through its 6 Br, Hg shares edges with 6 Pb and 6 Hg, and corners with 6 Pb.", "The crystal's strongest bonds, judged by their lengths, formed layers before its relaxation, and now form a three-dimensional network. A bond that joins them, Hg–Br, has shortened from 4.16 to 3.76 Å.", "No moments survive from a start with parallel spins.", "The band gap is indirect, from the zone-boundary point k = (0, 0.5, 1) to Γ. The least direct gap lies at Γ. Here k is in the reciprocal axes of the conventional cell."], "on_the_method": {"known_error": "On compounds with a large volume per atom in our tests, it missed measured formation enthalpies by 0.06 eV per atom and volumes by 1.7% on average. Its competing phases and elements may have used any of our builds. Put on one zero, their energies agreed within 0.13 meV per atom in nine of ten, but about one magnetic run in fifty ended in another state."}}, "run_times": {"relaxation_and_ground_state": ["The learned potential PET-MAD, first guess at the structure, which DFT may not use (4 atoms): 10 s on 4 vCPUs (AMD EPYC).", "r²SCAN+rVV10 single point, 2 runs (4 atoms): 6 s (49 k-points) and 10 s (50 k-points, spin-polarised) on 4 vCPUs (Intel Xeon).", "r²SCAN+rVV10 relaxation, 2 runs (4 atoms): 14 s (50 k-points, 7 steps) and 21 s (338 k-points, 5 steps) on 4 vCPUs (Intel Xeon).", "r²SCAN+rVV10 single point with band energies, 2 runs (4 atoms, 81 k-points): 7 s (bands at 8 k-points) and 12 s (bands at 60 k-points) on 4 vCPUs (Intel Xeon).", "r²SCAN+rVV10+SOC single point with band energies (4 atoms, 49 k-points, bands at 9 k-points): 11 s on 4 vCPUs (Intel Xeon).", "r²SCAN+rVV10+SOC single point with band energies (4 atoms, 49 k-points, with a search for the band edges over many further k-points): 7 s on 16 vCPUs (Intel Xeon).", "Together these used 7.9 vCPU-minutes."]}}